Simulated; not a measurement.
{"formula": "Cs2Zn3S4", "space_group": "Ibam", "property": "electronic permittivity and Born charges", "method": {"name": "HSE06 perturbation theory, with the ions held, on the structure from r²SCAN+rVV10", "program": "dft", "known_error": "In our tests of HSE06 on 19 crystals without moments, the electronic permittivity was typically 2% from the measured one, and at worst 35% too low."}, "notes": ["The indices and the reflectance, at normal incidence, hold well below the gap and above the vibrations, and the polarisability is by Clausius and Mossotti's relation. A single permittivity is a mean over directions, and the single index and the reflectance follow from the mean electronic permittivity. The principal indices are listed lowest first, and the birefringence is their spread.", "Tensors have x along a and y in the plane of a and b, and a Born tensor is that of the atom at its site's listed position, with a row for each direction of the field. An element's sites are numbered in the structure's order.", "The structure's stability wasn't tested in HSE06.", "The remaining notes are on the crystal's structure and ground state.", "The gap in r²SCAN+rVV10 is typically 20 to 30% too narrow, by our tests."], "caution": "Some of these results are doubtful; see the notes after them.", "structure": {"cell": {"a": 5.785, "b": 11.265, "c": 13.848}, "sites": [["Cs", "8j", 0.2337, 0.3796, 0], ["Zn", "4a", 0, 0, 0.25], ["Zn", "8g", 0, 0.2743, 0.25], ["S", "16k", 0.2213, 0.1329, 0.1561]], "relaxed_in": "r²SCAN+rVV10", "starting_structure": "a calculated one from the Materials Project"}, "values": {"electronic_permittivity": 4.28, "refractive_index": 2.07, "principal_refractive_indices": [1.992, 2.101, 2.109], "birefringence": 0.117, "reflectance_below_the_gap": 0.121, "electronic_polarisability_Å3_per_formula_unit": 28.1, "electronic_permittivity_tensor": [[4.45, 0, 0], [0, 4.41, 0], [0, 0, 3.97]], "born_charges_e": [{"site": "Cs", "mean": 1.43, "tensor": [[1.28, 0.1, 0], [0.02, 1.3, 0], [0, 0, 1.71]]}, {"site": "Zn1", "mean": 1.86, "tensor": [[1.73, 0, 0], [0, 2.68, 0], [0, 0, 1.16]]}, {"site": "Zn2", "mean": 1.78, "tensor": [[2.33, 0, 0.38], [0, 1.79, 0], [0.1, 0, 1.22]]}, {"site": "S", "mean": -2.07, "tensor": [[-2.24, -0.26, 0.11], [-0.35, -2.21, -0.25], [0.17, -0.2, -1.76]]}]}, "ground_state": {"method": "r²SCAN+rVV10", "program": "dft", "energy_above_hull_meV_per_atom": 0, "magnetic_order": "none"}, "notes_on_the_results": {"notes": ["Those differ slightly, which adds to the error of any difference between the runs, and can by itself fail a check.", "The field's k-mesh was a little too coarse. So HSE06's response is corrected by two thirds of the change that r²SCAN shows from that mesh to a converged one, since HSE06's electronic permittivity changed by about that share in our tests. Uncorrected, the mean electronic permittivity is 4.23."]}, "run_times": {"this_property": ["HSE06 single point (18 atoms, 16 k-points): 24 s on 16 vCPUs (Intel Xeon).", "HSE06 DFPT permittivity and Born charges with their ground state (18 atoms, 16 k-points): 15 min on 32 vCPUs (Intel Xeon).", "r²SCAN DFPT permittivity and Born charges with their ground state (18 atoms, 16 k-points): 2.4 min on 16 vCPUs (Intel Xeon).", "r²SCAN DFPT permittivity and Born charges with their ground state (18 atoms, 24 k-points, further k-points of its own for the field's response): 26 s on 16 vCPUs (AMD EPYC).", "Together these used 8.7 vCPU-hours."]}}